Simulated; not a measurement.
{"formula": "Sr2CaCu2", "space_group": "P4/mbm", "property": "Bader charges", "method": {"name": "r²SCAN, with Bader's analysis of the density", "program": "our DFT code", "known_error": "In our tests on over 100 crystals, our DFT code's and VASP's mean charges of an element differed by 0.01 e in the median, and by about 0.3 e at most, in perchlorates, where our DFT code's match a calculation with all the electrons."}, "notes": ["A Bader charge is not an oxidation state: in a salt it's usually smaller, and in an alloy it also counts how the atoms share the space.", "Our own script averages the atoms' charges, and gives any maximum of the density on a bond between two like atoms of a non-metal or metalloid to those atoms.", "Electrons between the atoms, as in an electride, count as an atom's unless the density has a maximum there."], "structure": {"cell": {"a": 8.122, "c": 4.557}, "sites": [["Sr", "4g", 0.1714, 0.6714, 0], ["Ca", "2b", 0, 0, 0.5], ["Cu", "4h", 0.3925, 0.8925, 0.5]], "relaxed_in": "r²SCAN", "starting_structure": "a calculated one from the Alexandria database"}, "values": {"mean_charges_e": {"Sr": 1.17, "Ca": 0.61, "Cu": -1.48}, "mean_basin_volumes_Å3": {"Sr": 23.8, "Ca": 28.9, "Cu": 37.0}}, "ground_state": {"method": "r²SCAN", "program": "our DFT code", "energy_above_hull_meV_per_atom": 71, "magnetic_order": "none"}, "run_times": {"this_property": ["Our DFT code, r²SCAN single point with Bader charges (10 atoms, 300 k-points): 29 s on 4 vCPUs (AMD EPYC)."]}}